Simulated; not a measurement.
{"formula": "C24H20N2O12", "space_group": "P-1", "property": "spin–orbit splittings at the band edges", "method": {"name": "r²SCAN with spin–orbit coupling", "program": "dft", "known_error": "In our tests on 11 semiconductors with no atom heavier than tellurium, r²SCAN's split-off energies were typically 5% under the measured ones (in Carrier and Wei, arXiv:cond-mat/0403409), while its gaps are usually too narrow, and its spin splittings have had only one test against measurement (Sakano et al., arXiv:1205.3005)."}, "notes": ["The bands, and so the gap, were made self-consistent with spin–orbit coupling, with no atom moved.", "The crystal has an inversion, which with time reversal keeps every level twofold, so no band's spins are split.", "Coordinates of k are in the reciprocal axes of the conventional cell.", "The remaining notes are on the crystal's structure and ground state.", "In a crystal of molecules, the gap in r²SCAN+rVV10 was typically 35 to 45% narrower than by G₀W₀ in our tests."], "structure": {"cell": {"a": 6.342, "b": 9.462, "c": 9.739, "alpha": 66.36, "beta": 89.66, "gamma": 83.45}, "sites": [["C", "2i", 0.0101, 0.1438, 0.005], ["C", "2i", 0.0121, 0.3006, 0.0035], ["C", "2i", 0.1225, 0.9578, 0.8986], ["C", "2i", 0.1306, 0.101, 0.9048], ["C", "2i", 0.2152, 0.6691, 0.4873], ["C", "2i", 0.2378, 0.5306, 0.4678], ["C", "2i", 0.2568, 0.9204, 0.7866], ["C", "2i", 0.2803, 0.8004, 0.3753], ["C", "2i", 0.3195, 0.5245, 0.3368], ["C", "2i", 0.3469, 0.3741, 0.3202], ["C", "2i", 0.3645, 0.796, 0.2451], ["C", "2i", 0.3834, 0.6581, 0.2254], ["H", "2i", 0.0985, 0.0035, 0.3569], ["H", "2i", 0.1323, 0.491, 0.917], ["H", "2i", 0.1495, 0.6752, 0.5881], ["H", "2i", 0.1941, 0.4253, 0.5548], ["H", "2i", 0.2291, 0.1824, 0.8295], ["H", "2i", 0.2684, 0.9339, 0.5028], ["H", "2i", 0.3621, 0.0198, 0.3281], ["H", "2i", 0.4112, 0.901, 0.1591], ["H", "2i", 0.4483, 0.6541, 0.1239], ["H", "2i", 0.4601, 0.2816, 0.1894], ["O", "2i", 0.1057, 0.6553, 0.9167], ["O", "2i", 0.1436, 0.3854, 0.9114], ["O", "2i", 0.1658, 0.9377, 0.666], ["O", "2i", 0.3062, 0.2513, 0.4169], ["O", "2i", 0.453, 0.8832, 0.8196], ["O", "2i", 0.4237, 0.3874, 0.189], ["N", "2i", 0.255, 0.9475, 0.3912]], "relaxed_in": "r²SCAN+rVV10", "starting_structure": "a measured one from the Crystallography Open Database"}, "values": {"r²SCAN_gap_without_the_coupling_eV": 2.84, "r²SCAN_gap_with_the_coupling_eV": 2.84, "valence_top_at": "zone-boundary point k = (0, 0.5, 0)", "conduction_bottom_at": "zone-boundary point k = (0.5, 0, −0.5)", "valence_spin_splitting_meV": 0, "valence_spin_splitting_coefficient_α_eV_Å": 0, "conduction_spin_splitting_meV": 0, "conduction_spin_splitting_coefficient_α_eV_Å": 0}, "ground_state": {"method": "r²SCAN+rVV10", "program": "dft", "energy_above_hull_meV_per_atom": 168, "magnetic_order": "none"}, "notes_on_the_results": {"notes": ["Without the coupling, neither edge is a threefold level that lies clear of the other bands, so no split-off energy is given.", "The remaining notes are on the crystal's structure and ground state.", "Its volume ends 6% smaller than in the measured structure from which it began. The calculation leaves out thermal and zero-point expansion."]}, "run_times": {"this_property": ["r²SCAN single point, 2 runs (58 atoms): 5 s (24 k-points) and 29 s (80 k-points) on 16 vCPUs.", "r²SCAN single point with band energies, 3 runs (58 atoms, 24 k-points): from 10 s (bands at 15 k-points) to 28 s (bands at 85 k-points) on 16 vCPUs, summing to 56 s.", "r²SCAN+SOC single point with band energies (58 atoms, 24 k-points, with a search for the band edges over many further k-points): 56 s on 16 vCPUs (Intel Xeon).", "Together these used 39 vCPU-minutes."]}}